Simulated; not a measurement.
{"formula": "Cs2Mg(H2P2O7)2·2H2O", "space_group": "P-1", "property": "Seebeck coefficient against doping and temperature", "of": {"carriers": "electrons"}, "method": {"name": "Boltzmann equation at a constant relaxation time, on r²SCAN's bands with spin–orbit coupling", "program": "The DFT code and BoltzTraP2 26.3.1", "known_error": "In our only tests with gaps over 1 eV in r²SCAN, on three oxides and TiCoSb, whose gaps reach 2.2 eV, it fell short of all 14 measured coefficients, typically by a third."}, "notes": ["BoltzTraP2 interpolated the bands from 130 k-points that symmetry leaves distinct, and misses further points near the edges by about 1 meV.", "Each mass is that of one parabolic band with as many electrons and the same conductivity or Seebeck coefficient.", "The values without an axis are for grains of all orientations side by side. In so low a symmetry the axes are the conductivity's principal ones, which are found anew at each doping and temperature.", "While one sign of carrier conducts, the coefficient depends on how the relaxation time changes with energy, and not on its length. The second set of values has scattering in proportion to the density of states, which in doped crystals missed measurements by more, nearly always falling short, and sometimes had the wrong sign.", "The highest power factor is sought among the dopings of 10¹⁷ to 10²¹ per cm³ that give the coefficient the carriers' own sign, and leave the Fermi level within 0.5 eV of the gap.", "Doping only moves the Fermi level in the static crystal's bands, which is crude at 10²¹ per cm³. Phonon drag and polarons are left out, and whether the crystal can be so doped or so heated isn't calculated.", "The remaining notes are on the crystal's structure and ground state.", "The gap in r²SCAN is typically 20 to 30% too narrow, by our tests."], "caution": "Some of these results are doubtful; see the notes after them.", "structure": {"cell": {"a": 7.057, "b": 7.459, "c": 7.98, "alpha": 83.64, "beta": 68.87, "gamma": 87.53}, "sites": [["Cs", "2i", 0.4099, 0.795, 0.2207], ["Mg", "1a", 0, 0, 0], ["H", "2i", 0.1164, 0.1952, 0.6553], ["H", "2i", 0.1271, 0.3226, 0.7971], ["H", "2i", 0.2224, 0.471, 0.0489], ["H", "2i", 0.3995, 0.2498, 0.4041], ["P", "2i", 0.1277, 0.2457, 0.2612], ["P", "2i", 0.2732, 0.6958, 0.7532], ["O", "2i", 0.0797, 0.2054, 0.784], ["O", "2i", 0.1136, 0.7233, 0.6482], ["O", "2i", 0.1665, 0.1219, 0.1162], ["O", "2i", 0.1977, 0.1819, 0.4144], ["O", "2i", 0.2228, 0.4356, 0.1764], ["O", "2i", 0.2374, 0.5095, 0.854], ["O", "2i", 0.2557, 0.8487, 0.8651], ["O", "2i", 0.473, 0.7031, 0.5839]], "relaxed_in": "r²SCAN", "starting_structure": "a measured one from the Crystallography Open Database"}, "values": {"net_doping_per_cm3": [1e+18, 1e+19, 1e+20, 1e+21], "seebeck_coefficient_microvolt_per_K": {"300 K": [-405, -214, -69, null], "600 K": [-495, -299, -125, null], "900 K": [-548, -351, -167, null]}, "seebeck_coefficient_with_scattering_by_density_of_states_microvolt_per_K": {"300 K": [-356, -172, -45, null], "600 K": [-447, -253, -88, null], "900 K": [-499, -303, -125, null]}, "seebeck_coefficient_by_axis_microvolt_per_K": {"best conducting": {"300 K": [-405, -214, -69, null], "600 K": [-495, -299, -125, null], "900 K": [-548, -351, -167, null]}, "second": {"300 K": [-405, -215, -69, null], "600 K": [-495, -299, -124, null], "900 K": [-548, -351, -167, null]}, "third": {"300 K": [-405, -214, -69, null], "600 K": [-495, -299, -125, null], "900 K": [-548, -352, -168, null]}}, "conductivity_over_relaxation_time_1e18_per_ohm_m_s": {"300 K": [0.055, 0.55, 5.3, null], "600 K": [0.054, 0.54, 5.2, null], "900 K": [0.053, 0.53, 5.1, null]}, "conductivity_over_relaxation_time_by_axis_1e18_per_ohm_m_s": {"best conducting": {"300 K": [0.057, 0.57, 5.5, null], "600 K": [0.056, 0.55, 5.4, null], "900 K": [0.054, 0.54, 5.3, null]}, "second": {"300 K": [0.056, 0.55, 5.4, null], "600 K": [0.054, 0.54, 5.3, null], "900 K": [0.053, 0.53, 5.2, null]}, "third": {"300 K": [0.053, 0.53, 5.1, null], "600 K": [0.052, 0.52, 5.1, null], "900 K": [0.051, 0.51, 5.0, null]}}, "fermi_level_above_the_conduction_band_bottom_eV": {"300 K": [-0.06, 0.01, 0.15, null], "600 K": [-0.17, -0.04, 0.13, null], "900 K": [-0.3, -0.12, 0.11, null]}, "conductivity_mass_in_electron_masses": {"300 K": [0.51, 0.51, 0.53, null], "600 K": [0.52, 0.52, 0.54, null], "900 K": [0.53, 0.54, 0.55, null]}, "seebeck_mass_in_electron_masses": {"300 K": [0.5, 0.5, 0.51, null], "600 K": [0.51, 0.51, 0.51, null], "900 K": [0.51, 0.51, 0.51, null]}, "highest_power_factor_over_relaxation_time_1e10_W_per_m_K2_s": {"300 K": 3.0, "600 K": 8.2, "900 K": 15}, "doping_at_that_power_factor_per_cm3": {"300 K": 3e+19, "600 K": 9e+19, "900 K": 2e+20}, "seebeck_coefficient_at_that_power_factor_microvolt_per_K": {"300 K": -131, "600 K": -134, "900 K": -133}, "gap_of_these_bands_eV": 6.15}, "ground_state": {"method": "r²SCAN", "program": "dft", "energy_above_hull_meV_per_atom": 0, "magnetic_order": "none"}, "notes_on_the_results": {"notes": ["The bands have a gap of 6.15 eV, against a gap of 6.15 eV without spin–orbit coupling.", "Within 0.3 eV of their bottom, the conduction bands have minima at Γ (one valley).", "A null Seebeck coefficient at one doping is where the Fermi level would lie over 0.5 eV beyond the gap, which wasn't calculated."]}, "run_times": {"this_property": ["r²SCAN+SOC single point with band energies, 3 runs (31 atoms, 36 k-points): from 34 s (bands at 7 k-points) to 1.7 min (bands at 102 k-points) on 16 vCPUs (Intel Xeon), summing to 3.6 min.", "BoltzTraP2, band interpolation and Boltzmann transport (31 atoms, 16 bands, 130 irreducible k-points): 8 s on 4 vCPUs (AMD EPYC).", "BoltzTraP2, band interpolation and search for valleys (31 atoms, 16 bands, 130 irreducible k-points): 3 s on 4 vCPUs (AMD EPYC).", "Together these used 59 vCPU-minutes."]}}